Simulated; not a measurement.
{"formula": "ZnMnF6", "space_group": "R-3", "property": "magnetic ground state among collinear orders", "method": {"name": "r²SCAN+U (U = 1.7 eV on Mn)", "program": "dft", "known_error": "On oxides and halides with a U in our tests, it told rightly whether a magnet has a net moment or is an antiferromagnet in 158 of 184, missed measured ordered moments by 0.3 μB on average, and gave an order to 10 of 11 that really have none. Its competing phases and elements may have used one too. Put on one zero, their energies agreed within 0.13 meV per atom in nine of ten, but about one magnetic run in fifty ended in another state."}, "notes": ["The moments are spins alone, and a site's is that within a sphere whose radius is about 0.4 of its atom's shortest bond.", "In our tests on five chlorides and bromides, the gap in r²SCAN with a U was up to 1.5 eV too narrow. We have tested no fluoride, whose gap may be several eV too narrow."], "caution": "Some of these results are doubtful; see the notes after them.", "values": {"magnetic_order": "ferromagnetic", "kind_of_order_is_decided_in_this_method": true, "net_moment_μB_per_formula_unit": 3.0, "magnetisation_T": 0.37, "site_moments_μB": {"Mn": 2.51}, "list_of_orders": [{"order": "parallel spins", "energy_meV_per_magnetic_atom": 0}, {"order": "spins opposed in 2/3 of the Mn–Mn pairs at 4.94 Å and 1/3 at 5.27 Å", "energy_meV_per_magnetic_atom": 0.8}, {"order": "spins opposed in none of the Mn–Mn pairs at 4.94 Å and all at 5.27 Å", "energy_meV_per_magnetic_atom": 1.0}, {"order": "spins opposed in 2/3 of the Mn–Mn pairs at 4.94 Å and half at 5.27 Å", "energy_meV_per_magnetic_atom": 1.1}]}, "measured": ["Measured: saturation moment per atom 0.359 μB (LiSbF6 type, 4.2 K, magnetization vs 1/H)."], "structure": {"cell": {"a": 4.939, "c": 13.283}, "sites": [["Zn", "3a", 0, 0, 0], ["Mn", "3b", 0, 0, 0.5], ["F", "18f", 0.0207, 0.3823, 0.2457]], "relaxed_in": "r²SCAN+U (U = 1.7 eV on Mn)", "starting_structure": "a calculated one from the Materials Project"}, "ground_state": {"method": "r²SCAN+U", "program": "dft", "energy_above_hull_meV_per_atom": 0}, "notes_on_the_results": {"notes": ["By their coarse meshes of k-points, the list's energies can be several meV off.", "This is the lowest state found from six collinear starts. The list's distances and energies, per Mn, are from rougher runs with fewer k-points, on the structure relaxed from parallel spins. With the full k-points, and relaxed only where that promised a gain, the best other state lies 0.8 meV per Mn higher. The list leaves out further states, from +1.4 up."]}}